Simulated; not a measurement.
{"formula": "Sc2CoSb", "space_group": "P2_1/m", "property": "electric field gradients and quadrupole couplings", "method": {"name": "r²SCAN", "program": "dft", "known_error": "These runs use the DFT code's usual PAW data, as the ground state did."}, "notes": ["The gradients are for atoms at rest. Vzz is the tensor's principal value of largest size. A coupling is the size of eQVzz/h, for the isotope's tabulated quadrupole moment Q (Stone, IAEA, INDC(NDS)-0833, 2021). A site's number counts its element's sites in the structure's order.", "Spin–orbit coupling is left out, which can move the gradients at and beside Sb. In our tests it moved some heavy elements' by next to nothing, and Bi's in Bi₂Se₃ by over half.", "The gradients are those of the magnetic state, whose order, uneven filling of the orbitals or slight distortion can give a site a gradient or an asymmetry that the structure's symmetry forbids. Where it makes a site's atoms differ, the largest is given. An NQR line leaves out the hyperfine field of that order, which would split it.", "The remaining notes are on the crystal's structure and ground state.", "r²SCAN puts the magnetic metals Cr, Fe and Co too low in energy beside many of their compounds, so one that has been made can seem unstable, most of all where that element is among its competing phases.", "r²SCAN can give a metal moments that are too large, or that the real one lacks, and can choose the wrong order."], "caution": "Some of these results are doubtful; see the notes after them.", "values": {"sites": {"Sc1": {"Vzz_1e21_V_per_m2": 1.37, "asymmetry": 0.72, "isotope": "45Sc", "quadrupole_coupling_size_MHz": 7.3, "highest_NQR_line_MHz": 1.48}, "Sc2": {"Vzz_1e21_V_per_m2": 1.4, "asymmetry": 0.72, "isotope": "45Sc", "quadrupole_coupling_size_MHz": 7.43, "highest_NQR_line_MHz": 1.5}, "Co": {"Vzz_1e21_V_per_m2": 6.34, "asymmetry": 0.06, "isotope": "59Co", "quadrupole_coupling_size_MHz": 64.4, "highest_NQR_line_MHz": 13.8}, "Sb": {"Vzz_1e21_V_per_m2": 9.09, "asymmetry": 0.23, "Vzz_axis": "at 83° to its shortest bond (to Co)", "isotope": "121Sb", "quadrupole_coupling_size_MHz": 119, "highest_NQR_line_MHz": 35.4}}}, "structure": {"cell": {"a": 5.708, "b": 4.152, "c": 7.308, "beta": 113.47}, "sites": [["Sc", "2e", 0.1588, 0.25, 0.404], ["Sc", "2e", 0.771, 0.25, 0.9447], ["Co", "2e", 0.1471, 0.25, 0.7986], ["Sb", "2e", 0.5997, 0.25, 0.2782]], "relaxed_in": "r²SCAN", "starting_structure": "a calculated one from the Alexandria database"}, "ground_state": {"method": "r²SCAN", "program": "dft", "energy_above_hull_meV_per_atom": 117, "magnetic_order": "antiferromagnetic"}, "notes_on_the_results": {"notes": ["By Löwdin's projections in the DFT code, Sb's p orbital along the axis of Vzz holds 1.33 electrons, and the two across it 1.39 each on average. These counts move charge from anions to cations, so they compare only between sites with like neighbours, and to about 0.03 electron. In our tests an imbalance of under 0.2 electron followed the gradient poorly.", "At Sc1, Sc2 and Co, a coarser mesh of k-points may change the gradient by up to a quarter, or by 0.04 × 10²¹ V/m² where it is small.", "The remaining notes are on the crystal's structure and ground state.", "A non-collinear magnetic order, of which none was calculated, is likely to be lower.", "The ground state's bands, in r²SCAN, touch or overlap only slightly, and that functional can close a real gap."]}, "run_times": {"this_property": ["r²SCAN single point with electric field gradients (16 atoms, 594 k-points, spin-polarised): 3.5 min on 16 vCPUs (Intel Xeon).", "r²SCAN single point with electric field gradients on a coarser k-mesh as a check (16 atoms, 288 k-points, spin-polarised): 1.9 min on 16 vCPUs (Intel Xeon).", "r²SCAN single point (16 atoms, 288 k-points, spin-polarised): 2.0 min on 16 vCPUs (Intel Xeon).", "Together these used 2.0 vCPU-hours."]}}